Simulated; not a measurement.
{"formula": "Ag2ZrTeO6", "space_group": "Fm-3m", "property": "Bader charges", "method": {"name": "r²SCAN, with Bader's analysis of the density", "program": "our DFT code", "known_error": "In our tests on over 100 crystals, our DFT code's and VASP's mean charges of an element differed by 0.01 e in the median, and by about 0.3 e at most, in perchlorates, where our DFT code's match a calculation with all the electrons."}, "notes": ["A Bader charge is not an oxidation state: in a salt it's usually smaller, and in an alloy it also counts how the atoms share the space.", "Our own script averages the atoms' charges, and gives any maximum of the density on a bond between two like atoms of a non-metal or metalloid to those atoms.", "The values leave out spin–orbit coupling.", "The remaining notes are on the crystal's structure and ground state.", "r²SCAN puts Cu's and Ag's filled d levels too high, so such a compound's gap is typically 0.8 to 1.5 eV too narrow, and can close."], "structure": {"cell": {"a": 7.961}, "sites": [["Ag", "8c", 0.25, 0.25, 0.25], ["Zr", "4a", 0, 0, 0], ["Te", "4b", 0.5, 0.5, 0.5], ["O", "24e", 0.2603, 0, 0]], "relaxed_in": "r²SCAN", "starting_structure": "a calculated one from the Alexandria database"}, "values": {"mean_charges_e": {"Ag": 0.71, "Zr": 2.73, "Te": 3.58, "O": -1.29}, "mean_basin_volumes_Å3": {"Ag": 17.6, "Zr": 9.7, "Te": 7.9, "O": 12.2}}, "ground_state": {"method": "r²SCAN", "program": "our DFT code", "energy_above_hull_meV_per_atom": 36, "magnetic_order": "none"}, "run_times": {"this_property": ["Our DFT code, r²SCAN single point with Bader charges (10 atoms, 7×7×7 k-mesh): 11 s on 4 vCPUs (Intel Xeon)."]}}